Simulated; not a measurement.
{"formula": "AgBiO3", "space_group": "C2/m", "property": "plasma frequency and Fermi velocity", "method": {"name": "r²SCAN", "program": "The DFT code and BoltzTraP2 26.3.1", "known_error": "In our tests on 28 metals, its plasma frequencies missed the measured ones by 13% in the median and were mostly too high, most of all in the magnets Fe and FeSn, at 1.7 and 2.6 times the measured."}, "notes": ["BoltzTraP2 interpolated the bands from 2904 irreducible k-points. The sums over the Fermi surface are at 300 K, without spin–orbit coupling. The plasma frequency is Drude's, unscreened. All electrons are taken to have one mean free path λ, which isn't calculated. Correlations that make electrons heavier are left out.", "The remaining notes are on the crystal's structure and ground state.", "r²SCAN puts Cu's and Ag's filled d levels too high, so such a compound's gap is typically 0.8 to 1.5 eV too narrow, and can close."], "caution": "Some of these results are doubtful; see the notes after them.", "values": {"plasma_frequency_eV": 0.58, "rms_fermi_velocity_1e5_m_per_s": 1.6, "resistivity_times_mean_free_path_1e-16_ohm_m2": 301, "lowest_plasma_frequency_eV": 0.52, "highest_plasma_frequency_eV": 0.67, "resistivity_times_mean_free_path_along_best_axis_1e-16_ohm_m2": 172, "resistivity_times_mean_free_path_along_worst_axis_1e-16_ohm_m2": 554}, "structure": {"cell": {"a": 5.718, "b": 9.786, "c": 6.095, "beta": 116.22}, "sites": [["Ag", "4i", 0.1723, 0, 0.3837], ["Bi", "4g", 0, 0.3306, 0], ["O", "4i", 0.4895, 0, 0.2218], ["O", "8j", 0.0886, 0.1845, 0.7903]], "relaxed_in": "r²SCAN", "starting_structure": "a calculated one from the Alexandria database"}, "ground_state": {"method": "r²SCAN", "program": "dft", "energy_above_hull_meV_per_atom": 60, "magnetic_order": "none"}, "notes_on_the_results": {"notes": ["The plasma frequency is 0.67 eV at 20° from c and 0.52 across that direction, with a root mean square of 0.58. On their own k-mesh, these sums have 0.076 states per eV and atom at the Fermi level.", "The resistivity times λ is 172 × 10⁻¹⁶ Ω m² at 19° from c, 429 at 19° from the normal to the bc plane and 554 along b, with a harmonic mean of 301.", "In this method it has few carriers, whose number rests on a slight overlap of the bands, so these figures are only rough."]}, "run_times": {"this_property": ["r²SCAN single point with band energies, 8 runs (10 atoms, 7×7×7 k-mesh): from 6 s (bands at 150 k-points) to 31 s (bands at 1,452 k-points) on 16 vCPUs, summing to 2.0 min.", "BoltzTraP2, band interpolation and Boltzmann transport, 4 runs (10 atoms): from 3 s (3 bands, 150 irreducible k-points) to 35 s (4 bands, 2,904 irreducible k-points) on 4 vCPUs (Intel Xeon), summing to 46 s.", "Together these used 35 vCPU-minutes."]}}